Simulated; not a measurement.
{"formula": "CuFe2S3", "space_group": "Pnma", "property": "relaxed structure and ground state", "method": {"name": "PBE+D3", "program": "dft", "in_general": "The crystal is relaxed with density functional theory in a plane-wave PAW code, using PBE+D3, with spin. That is PBE, a GGA functional, with the D3(BJ) correction for dispersion forces. DFT starts from a learned potential's guess (PET-MAD or PET-OMat) where that lies near the starting structure, and from the starting structure too where the guess goes far. A few collinear magnetic orders are tried wherever a moment survives, and the relaxation keeps the starting symmetry unless such an order lowers it. All this is at 0 K, for perfectly ordered crystals, without zero-point energy, spin–orbit coupling or a Hubbard U."}, "caution": "Some of these results are doubtful; see the notes after them.", "structure": {"cell": {"a": 6.159, "b": 10.725, "c": 6.205}, "sites": [["Cu", "4c", 0.1147, 0.25, 0.0738], ["Fe", "8d", 0.126, 0.0861, 0.5818], ["S", "4c", 0.2508, 0.25, 0.4108], ["S", "8d", 0.2352, 0.5823, 0.4049]], "relaxed_in": "PBE+D3", "starting_structure": "a measured one from the Crystallography Open Database", "before_relaxation": {"space_group": "Pnma", "cell": {"a": 6.22, "b": 11.1, "c": 6.46}, "sites": [["Cu", "4c", 0.1227, 0.25, 0.0836], ["Fe", "8d", 0.1366, 0.0871, 0.5852], ["S", "4c", 0.2577, 0.25, 0.4143], ["S", "8d", 0.233, 0.5846, 0.4116]]}}, "values": {"volume_Å3_per_atom": 17.08, "density_g_per_cm3": 4.4, "formation_energy_eV_per_atom": -0.454, "band_gap_eV": 0.12, "least_direct_gap_eV": 0.19, "magnetic_order": "antiferromagnetic", "net_spin_moment_μB_per_formula_unit": 0.0, "largest_atomic_spin_moment_μB": 2.53}, "measured": ["Measured at an unlisted temperature: a = 6.220 Å, b = 11.100 Å and c = 6.460 Å (McCammon et al., American Mineralogist 77, 937, 1992; COD 9001495). The relaxed volume is 8.1% smaller. In the measured cell, the relaxed fractional coordinates put every atom within 0.09 Å of its measured place. One Fe atom's nearest Fe in the measured crystal lies at 2.80 Å, and in the relaxed one those two lie 2.62 Å apart. Either the calculation or the measurement may be at fault, since published coordinates are often much less sure than the cell."], "notes_on_the_results": {"notes": ["Relaxed CuFe₂S₃: space group Pnma, 24 atoms in the primitive cell, 17.08 Å³ per atom, 4.40 g/cm³", "Neighbours: Cu has 4 S (1 at 2.24, 1 at 2.25 and 2 at 2.28 Å) [CuS₄ tetrahedron, angles 104 to 115°]. Fe has 4 S at 2.18 to 2.23 Å and 1 Fe at 2.62 Å [FeS₄ tetrahedron]. S1 has 2 Fe at 2.19 Å and 2 Cu at 2.24 and 2.25 Å. S2 has 3 Fe (1 at 2.18, 1 at 2.22 and 1 at 2.23 Å) and 1 Cu at 2.28 Å. The shortest Cu–Fe distance is 3.52 Å and Cu–Cu 3.78 Å.", "Formation energy: −0.454 eV per atom, from fcc Cu (space group Fm-3m), ferromagnetic bcc Fe (space group Im-3m) and orthorhombic S₈ (space group Fddd).", "D3's coefficients for Fe aren't steady in this crystal. As its lengths go from 85% to 102%, their change moves D3's energy by 117 meV per atom, by the program s-dftd3. In our tests of HSE06+D3, crystals in which it moved by over 8 meV per atom typically came out 2% larger in volume than in r²SCAN+rVV10, and others 3% smaller. So this cell and its energy may be false.", "Magnetism: antiferromagnetic, with no net moment. Spins are parallel out to 2.62 Å, and opposed in all of the Fe–Fe pairs at 3.52 Å and in all at 3.72 Å. The moments within atomic spheres, whose radii are about 0.4 of each atom's shortest bond and so grow with it, are Fe ±2.53 μB.", "This is the lowest state found from 49 collinear starts. On one structure close to the final one, rougher runs with fewer k-points give the states these energies in meV per Fe, by the share of Fe–Fe pairs that are opposed: this order (none at 2.62 Å, all at 3.52 Å and all at 3.72 Å), −340; all at 2.62 Å, all at 3.52 Å and none at 3.72 Å, −222; all at 2.62 Å, all at 3.52 Å and half at 3.72 Å, −213; all at 2.62 Å, all at 3.52 Å and all at 3.72 Å, −194; parallel (1.2 μB on Fe), 0. With each relaxed and with the full k-points, this state lies 74 meV per Fe below the state without moments. The list leaves out further states, from −120 up.", "This order's structure is far from that of the state with which it's compared, and no relaxation from it ended with parallel spins, so their difference isn't counted as a coupling.", "Band gap (PBE+D3): 0.12 eV, indirect, from the zone-boundary point k = (0, 0.5, 0.5) to a point near k = (0.37, 0.04, 0.14). The least direct gap is 0.19 eV, at the zone-boundary point k = (0, 0.5, 0.5). Here k is in the reciprocal axes of the conventional cell."], "on_the_method": {"caveats": ["D3's coefficients for Fe aren't steady in this crystal. As its lengths go from 85% to 102%, their change moves D3's energy by 117 meV per atom, by the program s-dftd3. In our tests of HSE06+D3, crystals in which it moved by over 8 meV per atom typically came out 2% larger in volume than in r²SCAN+rVV10, and others 3% smaller. So this cell and its energy may be false.", "D3's coefficients change steeply with this crystal's size, which may have given it a false cell, energy, modulus or magnetic order."]}}, "run_times": {"this_calculation": ["PBE+D3 single point, 8 runs (24 atoms): from 13 s (96 k-points, light settings) to 52 s (72 k-points, spin-polarised, light settings) on 4 vCPUs (AMD EPYC), summing to 4.1 min.", "PBE+D3 single point, 24 runs: from 10 s (24 atoms, 72 k-points, spin-polarised, light settings) to 2.8 min (24 atoms, 90 k-points, spin-polarised, light settings) on 16 vCPUs, summing to 14 min.", "PBE+D3 relaxation, 11 runs (24 atoms): from 13 s (96 k-points, 5 steps) to 4.3 min (90 k-points, spin-polarised, 18 steps) on 16 vCPUs, summing to 16 min.", "PBE+D3 single point, 26 runs (spin-polarised, light settings): from 43 s to 10 min (both of those: 24 atoms, 90 k-points) on 16 vCPUs, summing to 2.0 h.", "PBE+D3 single point with band energies, 3 runs (24 atoms, 90 k-points, spin-polarised): from 45 s (bands at 15 k-points) to 52 s (bands at 76 k-points) on 16 vCPUs, summing to 2.4 min.", "s-dftd3, D3 dispersion energies at several volumes (24 atoms): 1 s on 4 vCPUs (AMD EPYC).", "Together these used 41 vCPU-hours."]}}